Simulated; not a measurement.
{"formula": "NbO2F", "space_group": "P2_12_12_1", "property": "relaxed structure and formation energy", "method": {"name": "r²SCAN", "program": "dft", "known_error": "On oxides and halides in our tests, it missed measured formation enthalpies by 0.07 eV per atom and volumes by 1% on average. Its competing phases and elements may have used any of our builds. Put on one zero, their energies agreed within 0.13 meV per atom in nine of ten, but about one magnetic run in fifty ended in another state."}, "notes": ["The hull is built from a list of measured and predicted phases of these elements, in the same method. Most of those were relaxed by a learned potential and then loosely by DFT, which in a few left the potential's cell as it was.", "In our tests the cohesive energies of 22 transition metals missed by 0.4 eV per atom on average, and a compound carries its elements' errors in proportion.", "A label such as O1 counts that element's sites, in the structure's order.", "The formation energy is relative to bcc Nb, O₂ molecules and F₂ molecules.", "In a wide-gap oxide of Ti, V, Nb, Ta, Mo or W, the gap in r²SCAN is typically 0 to 15% below the measured edge of absorption, by our tests."], "caution": "Some of these results are doubtful; see the notes after them.", "values": {"formation_energy_eV_per_atom": -3.051, "energy_above_hull_meV_per_atom": 47, "cohesive_energy_eV_per_atom": 6.3, "band_gap_eV": 3.37, "gap_is_direct": false, "least_direct_gap_eV": 3.45, "density_g_per_cm3": 4.62, "volume_Å3_per_atom": 12.94, "magnetic_order": "none", "dimensions_of_bonding": 3, "is_polar": false, "nearest_neighbours_Å": {"Nb–O": 1.84, "Nb–F": 2.11}, "neighbours": {"Nb": "4 O (2 at 1.84, 1 at 1.98 and 1 at 1.99 Å) and 2 F at 2.11 and 2.15 Å [NbO₄F₂ octahedron, uneven bonds, angles 79 to 104°]", "O1": "2 Nb at 1.84 and 1.98 Å (139° apart)", "O2": "2 Nb at 1.84 and 1.99 Å (142° apart)", "F": "2 Nb at 2.11 and 2.15 Å (146° apart)"}, "shortest_distances_of_other_pairs_Å": {"Nb–Nb": 3.58}, "lowest_mixture_of_other_formulas": [{"formula": "Nb3O7F", "space_group": "Cm", "share_of_atoms": 0.688, "formation_energy_eV_per_atom": -2.963, "structure_is_by_analogy": true}, {"formula": "NbOF3", "space_group": "Cmcm", "share_of_atoms": 0.312, "formation_energy_eV_per_atom": -3.263, "structure_is_from": "our own calculations"}], "energy_above_that_mixture_meV_per_atom": 6}, "measured": ["Measured on NbO2F (alloy, Pm-3m): band gap 3.2 eV.", "Measured on NbO2F (alloy, Pm-3m): band gap 3.29 eV (UV-vis diffuse reflectance).", "Measured on NbO2F (cubic, Pm-3m): density 4 g/cm³ (298 K).", "Measured on NbO2F (Pm-3m): density 4 g/cm³."], "structure": {"cell": {"a": 4.714, "b": 4.986, "c": 8.808}, "sites": [["Nb", "4a", 0.2104, 0.2657, 0.1528], ["O", "4a", 0.0021, 0.6192, 0.5022], ["O", "4a", -0.0058, 0.5667, 0.1851], ["F", "4a", 0.0021, 0.0509, 0.6903]], "relaxed_in": "r²SCAN", "before_relaxation": {"source": "a calculated one from the Materials Project", "space_group": "P2_12_12_1", "cell": {"a": 5.185, "b": 5.422, "c": 9.032}, "sites": [["Nb", "4a", 0.1514, 0.1368, 0.1294], ["O", "4a", 0.0458, 0.6572, 0.5384], ["O", "4a", 0.0587, 0.4043, 0.2527], ["F", "4a", 0.0894, 0.1227, 0.6224]]}}, "notes_on_the_results": {"notes": ["DFT reaches this structure both by itself and after a learned potential has taken the relaxation's first steps. No distortion of lower symmetry was looked for, except any that an order of spins or orbitals brings, so the crystal may be unstable against one.", "The crystal's relaxation moved far from the starting structure.", "Through its 4 O and 2 F, Nb shares corners with 6 Nb (Nb–O/F–Nb 139 to 146°).", "The crystal lies 47 meV per atom above another structure of this formula, one from our own calculations in space group P3_121. That structure has a formation energy of −3.098 eV per atom and 15.0 Å³ per atom, and is listed with 12 atoms in its primitive cell. On its own mesh of k-points, that structure's gap is 3.0 eV in r²SCAN.", "No moments survive from a start with parallel spins.", "The band gap is indirect, from a point near k = (0, 0.3, 0) to a point near k = (0.45, 0, 0). The least direct gap lies at a point near k = (0, 0, 0.33). Here k is in the reciprocal axes of the conventional cell."]}, "run_times": {"relaxation_and_ground_state": ["The learned potential PET-MAD, first guess at the structure, which DFT may not use (16 atoms): 11 s on 4 vCPUs (AMD EPYC).", "r²SCAN single point, 3 runs (16 atoms): from 32 s (36 k-points, spin-polarised) to 40 s (180 k-points) on 4 vCPUs (Intel Xeon), summing to 1.8 min.", "r²SCAN relaxation, 3 runs (16 atoms): from 13 s (36 k-points, 2 steps) to 56 s (24 k-points, 12 steps) on 4 vCPUs (Intel Xeon), summing to 1.7 min.", "r²SCAN single point with band energies (16 atoms, 48 k-points, bands at 87 k-points): 16 s on 16 vCPUs (Intel Xeon).", "r²SCAN single point with band energies, 2 runs (16 atoms, 48 k-points): 13 s (bands at 7 k-points) and 26 s (bands at 31 k-points) on 4 vCPUs (Intel Xeon).", "Together these used 21 vCPU-minutes."]}}